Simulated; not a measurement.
{"material": "amorphous Ga₀.₆Ca₀.₄O₁.₁₁N₀.₁₂ on GaN", "family": "amorphous insulators on GaN and silicon carbide", "design": {"channel": "GaN", "host": "Ga", "guest": "Ca", "share": 0.4, "nitrogen": 0.1}, "what": "one periodic stack of amorphous Ga₀.₆Ca₀.₄O₁.₁₁N₀.₁₂ and GaN(0001), with two interfaces", "formula": "Ca23Ga154H18N128O71", "method": "Quenched from the melt with the learned potential PET-MAD, and partly relaxed in r²SCAN with the channel's inner planes held. The barriers use this stack's line-up, HSE06 edges for the channel, and dielectric-dependent PBE0 edges for the vibrating glass. The channel is two mirrored halves, whose backs are capped with hydrogen and face each other across a gap.", "check_against_measurements": {"summary": "Barriers for holes were compared with 18 photoemission values from three groups, mostly of simple oxides on GaN. A change of insulator within one group's values was 0.63 eV off, against 1.03 eV for predicting no change, but among the metal oxides alone it was hardly better than predicting no change. Barriers for electrons failed the same check (1.6 eV off, no better than no change), and oxynitrides, the interface's own dipole and the other properties are unchecked.", "properties": {"barrier for holes": {"bar": "missed, with an error in a change of 0.63 eV, where 0.5 was allowed and predicting no change gives 1.03", "least_change_taken_as_resolved": "0.65 eV"}}, "failed": {"barrier for electrons": "an error in a change of 1.63 eV, against a bar of 0.50 and 1.60 for predicting no change"}}, "known_limit": "Against 12 measured cases on GaN and SiC, ten of this method's conduction edges were within about 0.8 eV, as often high as low. MgO's was about 3 eV too low, and that of an oxide of Al and Ti 1.5 eV too high. So a change in the barrier for electrons between insulators was no better than predicting none.", "caveats": ["By our own rule, a cell is partly crystallised if its cations' strongest Bragg peak is over half a perfect crystal's. Glassy ones have 0.15 to 0.4 of it, and some lie between.", "The hybrid's gaps of these glasses can miss those of real films by about 2 eV either way. Silica's is 9.9 eV against a measured 8.9 (Afanas'ev and Stesmans, 2000), and MgO's barriers on GaN are 2.3 eV for holes and 0.1 for electrons, against a measured 1.2 and 2.8 (Supardan and colleagues, 2019)."], "against_photoemission": "This very pair wasn't compared. In the check's Ga₂O₃ on GaN, the insulator's conduction edge over the channel's valence edge is 0.38 eV below one group's measured value, and the barrier for holes is within 0.1 eV of one group's measured value. Nitrogen moves the valence edge, and this design may miss by another amount.", "quench_ps": 13.8, "partly_crystallised": false, "strongest_bragg_peak_of_the_cations": 0.168, "barriers_ev": {"electrons": 0.498, "holes": 0.857}, "r2scan_gap_at_one_k_point_ev": 2.243, "largest_force_left_ev_angstrom": 0.042, "structure_from_learned_potential": {"lattice_angstrom": [[9.567, 5.524, 0.0], [-9.567, 5.524, 0.0], [0.0, 0.0, 47.692]], "sites_fractional": [["Ga", 0.0006, 0.5019, 0.5856], ["Ga", 0.1695, 0.836, 0.5901], ["Ga", 0.9999, 0.9996, 0.5888], ["Ga", 0.164, 0.3326, 0.5863], ["Ga", 0.3304, 0.6626, 0.5881], ["Ga", 0.3347, 0.1676, 0.5878], ["Ga", 0.503, 0.5037, 0.5887], ["Ga", 0.666, 0.8364, 0.5906], ["Ga", 0.4966, 0.0018, 0.5872], ["Ga", 0.6683, 0.3353, 0.5869], ["Ga", 0.8327, 0.667, 0.589], ["Ga", 0.8302, 0.1636, 0.5858], ["N", 0.168, 0.6697, 0.5748], ["N", 0.3306, 0.0012, 0.574], ["N", 0.1668, 0.1662, 0.5752], ["N", 0.3331, 0.4981, 0.5742], ["N", 0.4984, 0.8326, 0.5757], ["N", 0.501, 0.3347, 0.5748], ["N", 0.6681, 0.6715, 0.5756], ["N", 0.8325, 0.9978, 0.5747], ["N", 0.6658, 0.1678, 0.5742], ["N", 0.8327, 0.5016, 0.574], ["N", 0.0008, 0.8331, 0.5758], ["N", 0.9977, 0.3318, 0.5737], ["Ga", 0.1676, 0.6682, 0.5339], ["Ga", 0.3325, 0.9998, 0.5337], ["Ga", 0.1666, 0.166, 0.5339], ["Ga", 0.3339, 0.5001, 0.5336], ["Ga", 0.5004, 0.8331, 0.5344], ["Ga", 0.4998, 0.3336, 0.5339], ["Ga", 0.6671, 0.6678, 0.5345], ["Ga", 0.8329, 0.9986, 0.5339], ["Ga", 0.6663, 0.1669, 0.5334], ["Ga", 0.8329, 0.5006, 0.5334], ["Ga", 0.0004, 0.8331, 0.5346], ["Ga", 0.9998, 0.3331, 0.533], ["N", 0.0, 0.5, 0.5204], ["N", 0.1667, 0.8333, 0.5204], ["N", 0.0, 0.0, 0.5204], ["N", 0.1667, 0.3333, 0.5204], ["N", 0.3333, 0.6667, 0.5204], ["N", 0.3333, 0.1667, 0.5204], ["N", 0.5, 0.5, 0.5204], ["N", 0.6667, 0.8333, 0.5204], ["N", 0.5, 0.0, 0.5204], ["N", 0.6667, 0.3333, 0.5204], ["N", 0.8333, 0.6667, 0.5204], ["N", 0.8333, 0.1667, 0.5204], ["Ga", 0.0, 0.5, 0.4794], ["Ga", 0.1667, 0.8333, 0.4794], ["Ga", 0.0, 0.0, 0.4794], ["Ga", 0.1667, 0.3333, 0.4794], ["Ga", 0.3333, 0.6667, 0.4794], ["Ga", 0.3333, 0.1667, 0.4794], ["Ga", 0.5, 0.5, 0.4794], ["Ga", 0.6667, 0.8333, 0.4794], ["Ga", 0.5, 0.0, 0.4794], ["Ga", 0.6667, 0.3333, 0.4794], ["Ga", 0.8333, 0.6667, 0.4794], ["Ga", 0.8333, 0.1667, 0.4794], ["N", 0.1667, 0.6667, 0.466], ["N", 0.3333, 1.0, 0.466], ["N", 0.1667, 0.1667, 0.466], ["N", 0.3333, 0.5, 0.466], ["N", 0.5, 0.8333, 0.466], ["N", 0.5, 0.3333, 0.466], ["N", 0.6667, 0.6667, 0.466], ["N", 0.8333, 1.0, 0.466], ["N", 0.6667, 0.1667, 0.466], ["N", 0.8333, 0.5, 0.466], ["N", 0.0, 0.8333, 0.466], ["N", 1.0, 0.3333, 0.466], ["Ga", 0.1667, 0.6667, 0.4249], ["Ga", 0.3333, 1.0, 0.4249], ["Ga", 0.1667, 0.1667, 0.4249], ["Ga", 0.3333, 0.5, 0.4249], ["Ga", 0.5, 0.8333, 0.4249], ["Ga", 0.5, 0.3333, 0.4249], ["Ga", 0.6667, 0.6667, 0.4249], ["Ga", 0.8333, 1.0, 0.4249], ["Ga", 0.6667, 0.1667, 0.4249], ["Ga", 0.8333, 0.5, 0.4249], ["Ga", 0.0, 0.8333, 0.4249], ["Ga", 1.0, 0.3333, 0.4249], ["N", 0.0, 0.5, 0.4115], ["N", 0.1667, 0.8333, 0.4115], ["N", 0.0, 0.0, 0.4115], ["N", 0.1667, 0.3333, 0.4115], ["N", 0.3333, 0.6667, 0.4115], ["N", 0.3333, 0.1667, 0.4115], ["N", 0.5, 0.5, 0.4115], ["N", 0.6667, 0.8333, 0.4115], ["N", 0.5, 0.0, 0.4115], ["N", 0.6667, 0.3333, 0.4115], ["N", 0.8333, 0.6667, 0.4115], ["N", 0.8333, 0.1667, 0.4115], ["Ga", 0.0, 0.5, 0.3705], ["Ga", 0.1667, 0.8333, 0.3705], ["Ga", 0.0, 0.0, 0.3705], ["Ga", 0.1667, 0.3333, 0.3705], ["Ga", 0.3333, 0.6667, 0.3705], ["Ga", 0.3333, 0.1667, 0.3705], ["Ga", 0.5, 0.5, 0.3705], ["Ga", 0.6667, 0.8333, 0.3705], ["Ga", 0.5, 0.0, 0.3705], ["Ga", 0.6667, 0.3333, 0.3705], ["Ga", 0.8333, 0.6667, 0.3705], ["Ga", 0.8333, 0.1667, 0.3705], ["N", 0.1667, 0.6667, 0.3571], ["N", 0.3333, 1.0, 0.3571], ["N", 0.1667, 0.1667, 0.3571], ["N", 0.3333, 0.5, 0.3571], ["N", 0.5, 0.8333, 0.3571], ["N", 0.5, 0.3333, 0.3571], ["N", 0.6667, 0.6667, 0.3571], ["N", 0.8333, 1.0, 0.3571], ["N", 0.6667, 0.1667, 0.3571], ["N", 0.8333, 0.5, 0.3571], ["N", 0.0, 0.8333, 0.3571], ["N", 1.0, 0.3333, 0.3571], ["H", 0.3333, 1.0, 0.3357], ["H", 0.1667, 0.1667, 0.3357], ["H", 0.3333, 0.5, 0.3357], ["H", 0.5, 0.8333, 0.3357], ["H", 0.6667, 0.6667, 0.3357], ["H", 0.6667, 0.1667, 0.3357], ["H", 0.8333, 0.5, 0.3357], ["H", 0.0, 0.8333, 0.3357], ["H", 1.0, 0.3333, 0.3357], ["Ga", 0.9962, 0.498, 0.0031], ["Ga", 0.1682, 0.8284, 0.0037], ["Ga", 0.9986, 0.9949, 0.9991], ["Ga", 0.1658, 0.3265, 0.9996], ["Ga", 0.3353, 0.6644, 0.0014], ["Ga", 0.3323, 0.1654, 0.9967], ["Ga", 0.4982, 0.4956, 0.9988], ["Ga", 0.6664, 0.8316, 0.9991], ["Ga", 0.5042, 0.9999, 0.0013], ["Ga", 0.6639, 0.329, 0.0018], ["Ga", 0.83, 0.6605, 0.9988], ["Ga", 0.8386, 0.1675, 0.9997], ["N", 0.1686, 0.665, 0.0147], ["N", 0.3337, 0.9991, 0.0122], ["N", 0.1657, 0.1602, 0.0129], ["N", 0.332, 0.4958, 0.0134], ["N", 0.5014, 0.8325, 0.014], ["N", 0.4947, 0.3278, 0.0132], ["N", 0.6653, 0.6642, 0.0125], ["N", 0.8337, 0.9958, 0.0129], ["N", 0.6691, 0.1638, 0.0142], ["N", 0.8293, 0.498, 0.0151], ["N", 0.9996, 0.8272, 0.0125], ["N", 0.0041, 0.3339, 0.0142], ["Ga", 0.1673, 0.6661, 0.0555], ["Ga", 0.3343, 0.0016, 0.0544], ["Ga", 0.1669, 0.1659, 0.0538], ["Ga", 0.3332, 0.4988, 0.0542], ["Ga", 0.5009, 0.8334, 0.0546], ["Ga", 0.4988, 0.3327, 0.054], ["Ga", 0.6662, 0.6661, 0.0537], ["Ga", 0.8332, 0.9994, 0.0539], ["Ga", 0.6678, 0.1667, 0.0547], ["Ga", 0.8324, 0.5001, 0.0551], ["Ga", 0.9987, 0.8324, 0.0544], ["Ga", 0.0009, 0.3328, 0.0546], ["N", 0.0, 0.5, 0.0679], ["N", 0.1667, 0.8333, 0.0679], ["N", 0.0, 0.0, 0.0679], ["N", 0.1667, 0.3333, 0.0679], ["N", 0.3333, 0.6667, 0.0679], ["N", 0.3333, 0.1667, 0.0679], ["N", 0.5, 0.5, 0.0679], ["N", 0.6667, 0.8333, 0.0679], ["N", 0.5, 0.0, 0.0679], ["N", 0.6667, 0.3333, 0.0679], ["N", 0.8333, 0.6667, 0.0679], ["N", 0.8333, 0.1667, 0.0679], ["Ga", 0.0, 0.5, 0.1089], ["Ga", 0.1667, 0.8333, 0.1089], ["Ga", 0.0, 0.0, 0.1089], ["Ga", 0.1667, 0.3333, 0.1089], ["Ga", 0.3333, 0.6667, 0.1089], ["Ga", 0.3333, 0.1667, 0.1089], ["Ga", 0.5, 0.5, 0.1089], ["Ga", 0.6667, 0.8333, 0.1089], ["Ga", 0.5, 0.0, 0.1089], ["Ga", 0.6667, 0.3333, 0.1089], ["Ga", 0.8333, 0.6667, 0.1089], ["Ga", 0.8333, 0.1667, 0.1089], ["N", 0.1667, 0.6667, 0.1223], ["N", 0.3333, 1.0, 0.1223], ["N", 0.1667, 0.1667, 0.1223], ["N", 0.3333, 0.5, 0.1223], ["N", 0.5, 0.8333, 0.1223], ["N", 0.5, 0.3333, 0.1223], ["N", 0.6667, 0.6667, 0.1223], ["N", 0.8333, 1.0, 0.1223], ["N", 0.6667, 0.1667, 0.1223], ["N", 0.8333, 0.5, 0.1223], ["N", 0.0, 0.8333, 0.1223], ["N", 1.0, 0.3333, 0.1223], ["Ga", 0.1667, 0.6667, 0.1634], ["Ga", 0.3333, 1.0, 0.1634], ["Ga", 0.1667, 0.1667, 0.1634], ["Ga", 0.3333, 0.5, 0.1634], ["Ga", 0.5, 0.8333, 0.1634], ["Ga", 0.5, 0.3333, 0.1634], ["Ga", 0.6667, 0.6667, 0.1634], ["Ga", 0.8333, 1.0, 0.1634], ["Ga", 0.6667, 0.1667, 0.1634], ["Ga", 0.8333, 0.5, 0.1634], ["Ga", 0.0, 0.8333, 0.1634], ["Ga", 1.0, 0.3333, 0.1634], ["N", 0.0, 0.5, 0.1768], ["N", 0.1667, 0.8333, 0.1768], ["N", 0.0, 0.0, 0.1768], ["N", 0.1667, 0.3333, 0.1768], ["N", 0.3333, 0.6667, 0.1768], ["N", 0.3333, 0.1667, 0.1768], ["N", 0.5, 0.5, 0.1768], ["N", 0.6667, 0.8333, 0.1768], ["N", 0.5, 0.0, 0.1768], ["N", 0.6667, 0.3333, 0.1768], ["N", 0.8333, 0.6667, 0.1768], ["N", 0.8333, 0.1667, 0.1768], ["Ga", 0.0, 0.5, 0.2178], ["Ga", 0.1667, 0.8333, 0.2178], ["Ga", 0.0, 0.0, 0.2178], ["Ga", 0.1667, 0.3333, 0.2178], ["Ga", 0.3333, 0.6667, 0.2178], ["Ga", 0.3333, 0.1667, 0.2178], ["Ga", 0.5, 0.5, 0.2178], ["Ga", 0.6667, 0.8333, 0.2178], ["Ga", 0.5, 0.0, 0.2178], ["Ga", 0.6667, 0.3333, 0.2178], ["Ga", 0.8333, 0.6667, 0.2178], ["Ga", 0.8333, 0.1667, 0.2178], ["N", 0.1667, 0.6667, 0.2312], ["N", 0.3333, 1.0, 0.2312], ["N", 0.1667, 0.1667, 0.2312], ["N", 0.3333, 0.5, 0.2312], ["N", 0.5, 0.8333, 0.2312], ["N", 0.5, 0.3333, 0.2312], ["N", 0.6667, 0.6667, 0.2312], ["N", 0.8333, 1.0, 0.2312], ["N", 0.6667, 0.1667, 0.2312], ["N", 0.8333, 0.5, 0.2312], ["N", 0.0, 0.8333, 0.2312], ["N", 1.0, 0.3333, 0.2312], ["H", 0.3333, 1.0, 0.2526], ["H", 0.1667, 0.1667, 0.2526], ["H", 0.3333, 0.5, 0.2526], ["H", 0.5, 0.8333, 0.2526], ["H", 0.6667, 0.6667, 0.2526], ["H", 0.6667, 0.1667, 0.2526], ["H", 0.8333, 0.5, 0.2526], ["H", 0.0, 0.8333, 0.2526], ["H", 1.0, 0.3333, 0.2526], ["Ga", 0.0719, 0.8682, 0.8845], ["Ca", 0.6462, 0.6896, 0.6651], ["N", 0.2297, 0.8754, 0.9361], ["Ga", 0.8428, 0.502, 0.6439], ["O", 0.9629, 0.5832, 0.7512], ["O", 0.8344, 0.6528, 0.6276], ["Ca", 0.5462, 0.6469, 0.7533], ["Ga", 0.6059, 0.913, 0.7132], ["O", 0.8107, 0.3859, 0.8005], ["O", 0.6435, 0.823, 0.9601], ["O", 0.9415, 0.8808, 0.8601], ["O", 0.7374, 0.0292, 0.795], ["O", 0.4308, 0.0027, 0.6772], ["Ga", 0.1995, 0.5128, 0.7788], ["Ga", 0.1879, 0.4373, 0.8865], ["Ga", 0.8267, 0.4845, 0.9501], ["Ca", 0.6547, 0.1625, 0.654], ["Ga", 0.5987, 0.8597, 0.8818], ["O", 0.9952, 0.5266, 0.9656], ["O", 0.446, 0.8062, 0.9096], ["O", 0.1285, 0.0702, 0.7774], ["Ca", 0.6249, 0.1428, 0.7951], ["Ga", 0.9021, 0.2068, 0.7037], ["O", 0.3232, 0.6378, 0.6267], ["O", 0.0116, 0.1778, 0.8227], ["O", 0.2206, 0.8593, 0.7634], ["O", 0.2172, 0.8455, 0.8742], ["O", 0.0188, 0.357, 0.7732], ["O", 0.9223, 0.6796, 0.8913], ["Ga", 0.739, 0.6457, 0.8026], ["O", 0.9976, 0.0087, 0.6275], ["O", 0.7455, 0.0203, 0.903], ["Ga", 0.8474, 0.0094, 0.6451], ["N", 0.3208, 0.1576, 0.9557], ["Ca", 0.2039, 0.8725, 0.7104], ["O", 0.7102, 0.0935, 0.6976], ["Ca", 0.1712, 0.1825, 0.6592], ["O", 0.9474, 0.3757, 0.7202], ["O", 0.6887, 0.2875, 0.7501], ["O", 0.511, 0.9979, 0.9616], ["Ga", 0.9809, 0.3255, 0.6416], ["O", 0.9866, 0.8431, 0.719], ["Ca", 0.4333, 0.8294, 0.6512], ["O", 0.1905, 0.007, 0.6752], ["Ga", 0.9806, 0.5138, 0.694], ["O", 0.0556, 0.2428, 0.8896], ["O", 0.9837, 0.1269, 0.726], ["Ga", 0.5581, 0.3394, 0.7624], ["Ca", 0.225, 0.2581, 0.7491], ["O", 0.6586, 0.716, 0.8871], ["Ga", 0.3819, 0.8348, 0.7653], ["O", 0.4874, 0.0195, 0.6248], ["O", 0.1874, 0.8553, 0.6284], ["N", 0.3312, 0.393, 0.9037], ["Ga", 0.9493, 0.5199, 0.8901], ["O", 0.9365, 0.7533, 0.7974], ["Ga", 0.4029, 0.0553, 0.9372], ["Ca", 0.2974, 0.7844, 0.8355], ["Ca", 0.8956, 0.0659, 0.8636], ["Ca", 0.9475, 0.1025, 0.9315], ["O", 0.8775, 0.5934, 0.6797], ["O", 0.4771, 0.9417, 0.7349], ["Ca", 0.1475, 0.4934, 0.9449], ["O", 0.1743, 0.3179, 0.9605], ["O", 0.4316, 0.2673, 0.7326], ["Ga", 0.4878, 0.8269, 0.9478], ["Ga", 0.7235, 0.4045, 0.8341], ["O", 0.2729, 0.404, 0.792], ["Ca", 0.9907, 0.3884, 0.8235], ["Ca", 0.5408, 0.1599, 0.7123], ["Ga", 0.0514, 0.6987, 0.7807], ["O", 0.6559, 0.5283, 0.7701], ["O", 0.8299, 0.1601, 0.6253], ["Ca", 0.3041, 0.5879, 0.7063], ["O", 0.1515, 0.3417, 0.6259], ["Ga", 0.1484, 0.9869, 0.9429], ["O", 0.8126, 0.6378, 0.9601], ["Ca", 0.6677, 0.1716, 0.8754], ["Ga", 0.4553, 0.4109, 0.7043], ["Ga", 0.3955, 0.1603, 0.834], ["Ga", 0.3364, 0.3369, 0.9425], ["Ca", 0.9976, 0.8246, 0.6572], ["O", 0.4384, 0.1923, 0.7862], ["N", 0.2673, 0.208, 0.8475], ["O", 0.1408, 0.6193, 0.8017], ["O", 0.3486, 0.1804, 0.6278], ["Ga", 0.7932, 0.6957, 0.8669], ["O", 0.5188, 0.1256, 0.9085], ["Ga", 0.613, 0.8773, 0.8171], ["O", 0.8232, 0.4038, 0.9161], ["N", 0.4984, 0.5013, 0.6284], ["Ga", 0.2211, 0.2159, 0.8855], ["O", 0.5121, 0.3097, 0.6785], ["Ca", 0.4723, 0.5484, 0.857], ["O", 0.4754, 0.7497, 0.8508], ["O", 0.865, 0.4066, 0.8588], ["Ga", 0.2675, 0.0292, 0.7817], ["O", 0.6735, 0.328, 0.964], ["O", 0.9954, 0.97, 0.9605], ["O", 0.6161, 0.5799, 0.707], ["O", 0.842, 0.902, 0.6763], ["O", 0.3345, 0.6767, 0.963], ["O", 0.6708, 0.35, 0.6272], ["O", 0.1571, 0.659, 0.6928], ["O", 0.6744, 0.8639, 0.6297], ["Ga", 0.3297, 0.4861, 0.64], ["O", 0.313, 0.4196, 0.6763], ["Ga", 0.5076, 0.3486, 0.6417], ["Ca", 0.9304, 0.1088, 0.7758], ["O", 0.7229, 0.87, 0.7336], ["Ga", 0.879, 0.3956, 0.7604], ["N", 0.5782, 0.2205, 0.8382], ["O", 0.2645, 0.9777, 0.8192], ["O", 0.9748, 0.1931, 0.669], ["O", 0.22, 0.455, 0.8477], ["O", 0.3602, 0.4592, 0.7315], ["Ca", 0.7037, 0.1783, 0.937], ["Ca", 0.0544, 0.9724, 0.8202], ["Ca", 0.8147, 0.6272, 0.7259], ["O", 0.8667, 0.1823, 0.9626], ["Ga", 0.8946, 0.9378, 0.7146], ["O", 0.4855, 0.4848, 0.9603], ["O", 0.8715, 0.3644, 0.6674], ["O", 0.6374, 0.7365, 0.7999], ["O", 0.1185, 0.0348, 0.9044], ["N", 0.6999, 0.562, 0.8387], ["N", 0.1373, 0.5699, 0.8987], ["Ca", 0.6533, 0.656, 0.9348], ["O", 0.9842, 0.4835, 0.6239], ["O", 0.6779, 0.9908, 0.8505], ["Ga", 0.3209, 0.0143, 0.6484], ["Ga", 0.2017, 0.3038, 0.8253], ["Ga", 0.2535, 0.7686, 0.9066], ["O", 0.5079, 0.7674, 0.6888], ["O", 0.3258, 0.6537, 0.7556], ["O", 0.4562, 0.8854, 0.8]]}, "structure_after_r2scan": {"lattice_angstrom": [[9.567, 5.524, 0.0], [-9.567, 5.524, 0.0], [0.0, 0.0, 47.692]], "sites_fractional": [["Ga", 0.0027, 0.5041, 0.5859], ["Ga", 0.1711, 0.8384, 0.5906], ["Ga", 0.0022, 0.002, 0.5885], ["Ga", 0.166, 0.3355, 0.5862], ["Ga", 0.335, 0.6668, 0.5884], ["Ga", 0.3368, 0.1706, 0.5876], ["Ga", 0.5052, 0.5066, 0.5887], ["Ga", 0.6698, 0.8391, 0.5903], ["Ga", 0.4963, 0.0002, 0.5886], ["Ga", 0.6696, 0.3362, 0.587], ["Ga", 0.8343, 0.6679, 0.5889], ["Ga", 0.8317, 0.1651, 0.5854], ["N", 0.1706, 0.6722, 0.5753], ["N", 0.3324, 0.0032, 0.5744], ["N", 0.1692, 0.1693, 0.575], ["N", 0.335, 0.501, 0.5743], ["N", 0.5016, 0.8352, 0.5756], ["N", 0.5033, 0.3373, 0.5748], ["N", 0.6705, 0.6732, 0.5754], ["N", 0.8358, 0.0007, 0.5742], ["N", 0.6651, 0.1674, 0.5747], ["N", 0.8341, 0.5021, 0.574], ["N", 0.0029, 0.8349, 0.5759], ["N", 0.9994, 0.3343, 0.5736], ["Ga", 0.1681, 0.6687, 0.5342], ["Ga", 0.3327, 0.9999, 0.534], ["Ga", 0.1669, 0.1665, 0.5339], ["Ga", 0.3341, 0.5006, 0.5337], ["Ga", 0.5008, 0.8336, 0.5345], ["Ga", 0.5002, 0.3341, 0.5339], ["Ga", 0.6675, 0.6681, 0.5345], ["Ga", 0.8333, 0.9989, 0.5337], ["Ga", 0.6656, 0.1665, 0.5337], ["Ga", 0.8331, 0.5007, 0.5335], ["Ga", 0.0007, 0.8333, 0.5347], ["Ga", 0.0, 0.3335, 0.5331], ["N", 0.0, 0.5, 0.5204], ["N", 0.1667, 0.8333, 0.5204], ["N", 0.0, 0.0, 0.5204], ["N", 0.1667, 0.3333, 0.5204], ["N", 0.3333, 0.6667, 0.5204], ["N", 0.3333, 0.1667, 0.5204], ["N", 0.5, 0.5, 0.5204], ["N", 0.6667, 0.8333, 0.5204], ["N", 0.5, 0.0, 0.5204], ["N", 0.6667, 0.3333, 0.5204], ["N", 0.8333, 0.6667, 0.5204], ["N", 0.8333, 0.1667, 0.5204], ["Ga", 0.0, 0.5, 0.4794], ["Ga", 0.1667, 0.8333, 0.4794], ["Ga", 0.0, 0.0, 0.4794], ["Ga", 0.1667, 0.3333, 0.4794], ["Ga", 0.3333, 0.6667, 0.4794], ["Ga", 0.3333, 0.1667, 0.4794], ["Ga", 0.5, 0.5, 0.4794], ["Ga", 0.6667, 0.8333, 0.4794], ["Ga", 0.5, 0.0, 0.4794], ["Ga", 0.6667, 0.3333, 0.4794], ["Ga", 0.8333, 0.6667, 0.4794], ["Ga", 0.8333, 0.1667, 0.4794], ["N", 0.1667, 0.6667, 0.466], ["N", 0.3333, 1.0, 0.466], ["N", 0.1667, 0.1667, 0.466], ["N", 0.3333, 0.5, 0.466], ["N", 0.5, 0.8333, 0.466], ["N", 0.5, 0.3333, 0.466], ["N", 0.6667, 0.6667, 0.466], ["N", 0.8333, 1.0, 0.466], ["N", 0.6667, 0.1667, 0.466], ["N", 0.8333, 0.5, 0.466], ["N", 0.0, 0.8333, 0.466], ["N", 1.0, 0.3333, 0.466], ["Ga", 0.1667, 0.6667, 0.4249], ["Ga", 0.3333, 1.0, 0.4249], ["Ga", 0.1667, 0.1667, 0.4249], ["Ga", 0.3333, 0.5, 0.4249], ["Ga", 0.5, 0.8333, 0.4249], ["Ga", 0.5, 0.3333, 0.4249], ["Ga", 0.6667, 0.6667, 0.4249], ["Ga", 0.8333, 1.0, 0.4249], ["Ga", 0.6667, 0.1667, 0.4249], ["Ga", 0.8333, 0.5, 0.4249], ["Ga", 0.0, 0.8333, 0.4249], ["Ga", 1.0, 0.3333, 0.4249], ["N", 0.0, 0.5, 0.4115], ["N", 0.1667, 0.8333, 0.4115], ["N", 0.0, 0.0, 0.4115], ["N", 0.1667, 0.3333, 0.4115], ["N", 0.3333, 0.6667, 0.4115], ["N", 0.3333, 0.1667, 0.4115], ["N", 0.5, 0.5, 0.4115], ["N", 0.6667, 0.8333, 0.4115], ["N", 0.5, 0.0, 0.4115], ["N", 0.6667, 0.3333, 0.4115], ["N", 0.8333, 0.6667, 0.4115], ["N", 0.8333, 0.1667, 0.4115], ["Ga", 0.0, 0.5, 0.3705], ["Ga", 0.1667, 0.8333, 0.3705], ["Ga", 0.0, 0.0, 0.3705], ["Ga", 0.1667, 0.3333, 0.3705], ["Ga", 0.3333, 0.6667, 0.3705], ["Ga", 0.3333, 0.1667, 0.3705], ["Ga", 0.5, 0.5, 0.3705], ["Ga", 0.6667, 0.8333, 0.3705], ["Ga", 0.5, 0.0, 0.3705], ["Ga", 0.6667, 0.3333, 0.3705], ["Ga", 0.8333, 0.6667, 0.3705], ["Ga", 0.8333, 0.1667, 0.3705], ["N", 0.1667, 0.6667, 0.3571], ["N", 0.3333, 1.0, 0.3571], ["N", 0.1667, 0.1667, 0.3571], ["N", 0.3333, 0.5, 0.3571], ["N", 0.5, 0.8333, 0.3571], ["N", 0.5, 0.3333, 0.3571], ["N", 0.6667, 0.6667, 0.3571], ["N", 0.8333, 1.0, 0.3571], ["N", 0.6667, 0.1667, 0.3571], ["N", 0.8333, 0.5, 0.3571], ["N", 0.0, 0.8333, 0.3571], ["N", 1.0, 0.3333, 0.3571], ["H", 0.3333, 1.0, 0.3357], ["H", 0.1667, 0.1667, 0.3357], ["H", 0.3333, 0.5, 0.3357], ["H", 0.5, 0.8333, 0.3357], ["H", 0.6667, 0.6667, 0.3357], ["H", 0.6667, 0.1667, 0.3357], ["H", 0.8333, 0.5, 0.3357], ["H", 0.0, 0.8333, 0.3357], ["H", 1.0, 0.3333, 0.3357], ["Ga", 0.9944, 0.4986, 0.0029], ["Ga", 0.1672, 0.829, 0.0025], ["Ga", 0.9967, 0.9958, 0.9994], ["Ga", 0.1645, 0.3274, 0.0001], ["Ga", 0.3338, 0.6643, 0.0013], ["Ga", 0.3303, 0.1661, 0.9972], ["Ga", 0.4974, 0.4963, 0.999], ["Ga", 0.6647, 0.8319, 0.9987], ["Ga", 0.5022, 0.0001, 0.0015], ["Ga", 0.6624, 0.3297, 0.0021], ["Ga", 0.8286, 0.6616, 0.9985], ["Ga", 0.8373, 0.1681, 0.9999], ["N", 0.1673, 0.6656, 0.0143], ["N", 0.3323, 0.9995, 0.0123], ["N", 0.1639, 0.1607, 0.0133], ["N", 0.3317, 0.4967, 0.0136], ["N", 0.5, 0.8325, 0.0139], ["N", 0.4937, 0.3287, 0.0135], ["N", 0.6645, 0.6654, 0.0124], ["N", 0.8316, 0.9961, 0.013], ["N", 0.6678, 0.1643, 0.0143], ["N", 0.8282, 0.4992, 0.015], ["N", 0.9986, 0.8277, 0.0124], ["N", 0.0025, 0.3347, 0.0142], ["Ga", 0.1672, 0.6665, 0.0552], ["Ga", 0.3337, 0.0013, 0.0543], ["Ga", 0.1666, 0.166, 0.054], ["Ga", 0.3332, 0.499, 0.0542], ["Ga", 0.5008, 0.8333, 0.0545], ["Ga", 0.4985, 0.3328, 0.0541], ["Ga", 0.6662, 0.6664, 0.0536], ["Ga", 0.8328, 0.9993, 0.0539], ["Ga", 0.6676, 0.1667, 0.0547], ["Ga", 0.8323, 0.5004, 0.055], ["Ga", 0.9989, 0.8323, 0.0542], ["Ga", 0.0007, 0.3331, 0.0547], ["N", 0.0, 0.5, 0.0679], ["N", 0.1667, 0.8333, 0.0679], ["N", 0.0, 0.0, 0.0679], ["N", 0.1667, 0.3333, 0.0679], ["N", 0.3333, 0.6667, 0.0679], ["N", 0.3333, 0.1667, 0.0679], ["N", 0.5, 0.5, 0.0679], ["N", 0.6667, 0.8333, 0.0679], ["N", 0.5, 0.0, 0.0679], ["N", 0.6667, 0.3333, 0.0679], ["N", 0.8333, 0.6667, 0.0679], ["N", 0.8333, 0.1667, 0.0679], ["Ga", 0.0, 0.5, 0.1089], ["Ga", 0.1667, 0.8333, 0.1089], ["Ga", 0.0, 0.0, 0.1089], ["Ga", 0.1667, 0.3333, 0.1089], ["Ga", 0.3333, 0.6667, 0.1089], ["Ga", 0.3333, 0.1667, 0.1089], ["Ga", 0.5, 0.5, 0.1089], ["Ga", 0.6667, 0.8333, 0.1089], ["Ga", 0.5, 0.0, 0.1089], ["Ga", 0.6667, 0.3333, 0.1089], ["Ga", 0.8333, 0.6667, 0.1089], ["Ga", 0.8333, 0.1667, 0.1089], ["N", 0.1667, 0.6667, 0.1223], ["N", 0.3333, 1.0, 0.1223], ["N", 0.1667, 0.1667, 0.1223], ["N", 0.3333, 0.5, 0.1223], ["N", 0.5, 0.8333, 0.1223], ["N", 0.5, 0.3333, 0.1223], ["N", 0.6667, 0.6667, 0.1223], ["N", 0.8333, 1.0, 0.1223], ["N", 0.6667, 0.1667, 0.1223], ["N", 0.8333, 0.5, 0.1223], ["N", 0.0, 0.8333, 0.1223], ["N", 1.0, 0.3333, 0.1223], ["Ga", 0.1667, 0.6667, 0.1634], ["Ga", 0.3333, 1.0, 0.1634], ["Ga", 0.1667, 0.1667, 0.1634], ["Ga", 0.3333, 0.5, 0.1634], ["Ga", 0.5, 0.8333, 0.1634], ["Ga", 0.5, 0.3333, 0.1634], ["Ga", 0.6667, 0.6667, 0.1634], ["Ga", 0.8333, 1.0, 0.1634], ["Ga", 0.6667, 0.1667, 0.1634], ["Ga", 0.8333, 0.5, 0.1634], ["Ga", 0.0, 0.8333, 0.1634], ["Ga", 1.0, 0.3333, 0.1634], ["N", 0.0, 0.5, 0.1768], ["N", 0.1667, 0.8333, 0.1768], ["N", 0.0, 0.0, 0.1768], ["N", 0.1667, 0.3333, 0.1768], ["N", 0.3333, 0.6667, 0.1768], ["N", 0.3333, 0.1667, 0.1768], ["N", 0.5, 0.5, 0.1768], ["N", 0.6667, 0.8333, 0.1768], ["N", 0.5, 0.0, 0.1768], ["N", 0.6667, 0.3333, 0.1768], ["N", 0.8333, 0.6667, 0.1768], ["N", 0.8333, 0.1667, 0.1768], ["Ga", 0.0, 0.5, 0.2178], ["Ga", 0.1667, 0.8333, 0.2178], ["Ga", 0.0, 0.0, 0.2178], ["Ga", 0.1667, 0.3333, 0.2178], ["Ga", 0.3333, 0.6667, 0.2178], ["Ga", 0.3333, 0.1667, 0.2178], ["Ga", 0.5, 0.5, 0.2178], ["Ga", 0.6667, 0.8333, 0.2178], ["Ga", 0.5, 0.0, 0.2178], ["Ga", 0.6667, 0.3333, 0.2178], ["Ga", 0.8333, 0.6667, 0.2178], ["Ga", 0.8333, 0.1667, 0.2178], ["N", 0.1667, 0.6667, 0.2312], ["N", 0.3333, 1.0, 0.2312], ["N", 0.1667, 0.1667, 0.2312], ["N", 0.3333, 0.5, 0.2312], ["N", 0.5, 0.8333, 0.2312], ["N", 0.5, 0.3333, 0.2312], ["N", 0.6667, 0.6667, 0.2312], ["N", 0.8333, 1.0, 0.2312], ["N", 0.6667, 0.1667, 0.2312], ["N", 0.8333, 0.5, 0.2312], ["N", 0.0, 0.8333, 0.2312], ["N", 1.0, 0.3333, 0.2312], ["H", 0.3333, 1.0, 0.2526], ["H", 0.1667, 0.1667, 0.2526], ["H", 0.3333, 0.5, 0.2526], ["H", 0.5, 0.8333, 0.2526], ["H", 0.6667, 0.6667, 0.2526], ["H", 0.6667, 0.1667, 0.2526], ["H", 0.8333, 0.5, 0.2526], ["H", 0.0, 0.8333, 0.2526], ["H", 1.0, 0.3333, 0.2526], ["Ga", 0.0647, 0.8743, 0.8845], ["Ca", 0.63, 0.7046, 0.6655], ["N", 0.2239, 0.8764, 0.9376], ["Ga", 0.8415, 0.4989, 0.6438], ["O", 0.9697, 0.5951, 0.7518], ["O", 0.8388, 0.6506, 0.6272], ["Ca", 0.5494, 0.6596, 0.7516], ["Ga", 0.6047, 0.9259, 0.7134], ["O", 0.7996, 0.3839, 0.8023], ["O", 0.6397, 0.8214, 0.9597], ["O", 0.9378, 0.8884, 0.8597], ["O", 0.7321, 0.0256, 0.7935], ["O", 0.4292, 0.0171, 0.6783], ["Ga", 0.1954, 0.5253, 0.7792], ["Ga", 0.1923, 0.4473, 0.8867], ["Ga", 0.8223, 0.4848, 0.95], ["Ca", 0.652, 0.1473, 0.6536], ["Ga", 0.5938, 0.87, 0.8817], ["O", 0.9904, 0.5241, 0.9654], ["O", 0.4415, 0.8134, 0.9097], ["O", 0.1415, 0.0939, 0.7788], ["Ca", 0.6194, 0.1417, 0.7997], ["Ga", 0.9168, 0.2205, 0.7025], ["O", 0.3339, 0.6453, 0.6269], ["O", 0.0053, 0.1898, 0.8225], ["O", 0.2237, 0.8764, 0.7641], ["O", 0.2136, 0.8561, 0.8752], ["O", 0.0125, 0.3701, 0.7734], ["O", 0.9168, 0.6852, 0.8913], ["Ga", 0.7389, 0.6538, 0.8022], ["O", 0.0061, 0.0129, 0.6271], ["O", 0.7388, 0.027, 0.903], ["Ga", 0.855, 0.0118, 0.6446], ["N", 0.3163, 0.1582, 0.9564], ["Ca", 0.2036, 0.8911, 0.7112], ["O", 0.7203, 0.109, 0.6991], ["Ca", 0.1758, 0.1901, 0.6589], ["O", 0.0259, 0.4062, 0.7132], ["O", 0.7079, 0.3273, 0.7459], ["O", 0.5073, 0.9976, 0.962], ["Ga", 0.9801, 0.3245, 0.6411], ["O", 0.9823, 0.8457, 0.7204], ["Ca", 0.3603, 0.8043, 0.6572], ["O", 0.1862, 0.0118, 0.6748], ["Ga", 0.9986, 0.5254, 0.6907], ["O", 0.0488, 0.2521, 0.8898], ["O", 0.9863, 0.1312, 0.7259], ["Ga", 0.5619, 0.3511, 0.7609], ["Ca", 0.2224, 0.2701, 0.748], ["O", 0.6539, 0.7272, 0.8856], ["Ga", 0.3839, 0.849, 0.7652], ["O", 0.4774, 0.0052, 0.6263], ["O", 0.1889, 0.8574, 0.6293], ["N", 0.3226, 0.3937, 0.9053], ["Ga", 0.9472, 0.5267, 0.8905], ["O", 0.9355, 0.7666, 0.7971], ["Ga", 0.3977, 0.0555, 0.9382], ["Ca", 0.2903, 0.7954, 0.8357], ["Ca", 0.8919, 0.0753, 0.8632], ["Ca", 0.9387, 0.1001, 0.9313], ["O", 0.8835, 0.5941, 0.6796], ["O", 0.4842, 0.9611, 0.7362], ["Ca", 0.1433, 0.4914, 0.9444], ["O", 0.1714, 0.3194, 0.9614], ["O", 0.431, 0.2777, 0.732], ["Ga", 0.484, 0.8271, 0.9477], ["Ga", 0.7162, 0.4101, 0.8359], ["O", 0.2674, 0.416, 0.7931], ["Ca", 0.9936, 0.4022, 0.8249], ["Ca", 0.5483, 0.1763, 0.7119], ["Ga", 0.0562, 0.7195, 0.7801], ["O", 0.6563, 0.5396, 0.7701], ["O", 0.8324, 0.1614, 0.6245], ["Ca", 0.2819, 0.5792, 0.7084], ["O", 0.1544, 0.3467, 0.6258], ["Ga", 0.1432, 0.9898, 0.9435], ["O", 0.8072, 0.6379, 0.9598], ["Ca", 0.6688, 0.1854, 0.8774], ["Ga", 0.4574, 0.4231, 0.7039], ["Ga", 0.3846, 0.1612, 0.839], ["Ga", 0.3327, 0.3376, 0.9433], ["Ca", 0.9945, 0.8249, 0.6569], ["O", 0.4572, 0.1979, 0.7837], ["N", 0.2451, 0.199, 0.8488], ["O", 0.1349, 0.6304, 0.8023], ["O", 0.3524, 0.1867, 0.6276], ["Ga", 0.7891, 0.704, 0.8667], ["O", 0.513, 0.1296, 0.9095], ["Ga", 0.6082, 0.8847, 0.8173], ["O", 0.8181, 0.4058, 0.9157], ["N", 0.5007, 0.5046, 0.6283], ["Ga", 0.2098, 0.22, 0.8869], ["O", 0.5128, 0.3209, 0.6787], ["Ca", 0.4795, 0.578, 0.8466], ["O", 0.4687, 0.7673, 0.851], ["O", 0.8622, 0.415, 0.859], ["Ga", 0.2789, 0.0499, 0.7823], ["O", 0.6706, 0.3287, 0.9644], ["O", 0.9897, 0.9716, 0.961], ["O", 0.6188, 0.5921, 0.7066], ["O", 0.8402, 0.9029, 0.6764], ["O", 0.3314, 0.6752, 0.9628], ["O", 0.6706, 0.3458, 0.6275], ["O", 0.1699, 0.687, 0.6889], ["O", 0.6897, 0.8671, 0.6286], ["Ga", 0.3325, 0.4895, 0.6398], ["O", 0.3153, 0.4296, 0.6767], ["Ga", 0.5137, 0.3551, 0.6418], ["Ca", 0.9287, 0.1223, 0.7751], ["O", 0.7202, 0.8785, 0.7334], ["Ga", 0.8739, 0.4161, 0.7656], ["N", 0.5682, 0.2287, 0.841], ["O", 0.2662, 0.9894, 0.8196], ["O", 0.9756, 0.1899, 0.6677], ["O", 0.2233, 0.4639, 0.848], ["O", 0.3664, 0.4724, 0.7323], ["Ca", 0.6985, 0.1783, 0.9377], ["Ca", 0.0542, 0.9838, 0.8199], ["Ca", 0.8148, 0.6231, 0.724], ["O", 0.8621, 0.1815, 0.9627], ["Ga", 0.8909, 0.9405, 0.7145], ["O", 0.4847, 0.4856, 0.9606], ["O", 0.871, 0.3627, 0.6675], ["O", 0.618, 0.7275, 0.8045], ["O", 0.1085, 0.0368, 0.9056], ["N", 0.7014, 0.5707, 0.8383], ["N", 0.1354, 0.5768, 0.8989], ["Ca", 0.6459, 0.6535, 0.9335], ["O", 0.9871, 0.4852, 0.6242], ["O", 0.6757, 0.0063, 0.8498], ["Ga", 0.3221, 0.0251, 0.6483], ["Ga", 0.1963, 0.3085, 0.8257], ["Ga", 0.2486, 0.7747, 0.9072], ["O", 0.494, 0.7766, 0.6904], ["O", 0.3223, 0.6654, 0.7562], ["O", 0.4517, 0.8927, 0.8006]]}, "definitions": "The barrier for holes is the channel's valence edge less the insulator's, and that for electrons is the insulator's conduction edge less the channel's. By our own rule, the glass's valence edge passes over one filled level for every 20 anions, which in oxides usually puts it 0.2 to 0.7 eV under the highest, and with nitrogen can put it further. Its conduction edge passes over up to as many empty levels that are spread over fewer than ten atoms.", "run_times": ["r²SCAN and HSE06 on the channel's crystal (4 atoms): 11 s on 16 vCPUs (Intel Xeon).", "melt, quench and vibrations of the glass with PET-MAD, 6 runs (123 atoms): 1,200 to 4,309 s each on 4 vCPUs (AMD EPYC, Intel Xeon).", "r²SCAN relaxation of the glass in the DFT code, 6 runs (123 atoms): 210 to 453 s each on 16 vCPUs (AMD EPYC, Intel Xeon).", "levels of the glass in the DFT code, once with HSE06 and twice with dielectric-dependent PBE0, 6 runs (123 atoms): 663 to 2,049 s each on 16 vCPUs (Intel Xeon).", "melt and quench of the insulator on the channel with PET-MAD, 10 runs (304 atoms): 701 to 2,039 s each on 16 vCPUs (AMD EPYC, Intel Xeon).", "r²SCAN relaxation of the stack in the DFT code, 10 runs (394 atoms): 457 to 940 s each on 16 vCPUs (Intel Xeon)."]}